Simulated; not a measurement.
{"formula": "MoIr0.733Rh0.267", "space_group": "Pmma", "property": "random alloy", "of": {"alloy": "MoIr1-xRhx", "x": 0.267}, "method": {"name": "r²SCAN on a special quasirandom cell of 60 atoms, at 0 K and without the entropy of mixing", "program": "The DFT code, and icet 4.0 for the arrangement", "known_error": "We have no test on such alloys, and in our tests on eight alloys of two metals, the mixing energy missed the measured or fitted one by 17 meV per atom on average, and by 48 in Cu–Au."}, "notes": ["Neither end member was found to have moments, and the cell was calculated without spin.", "The distances are means over each shared site's 12 nearest atoms.", "The formation energy is relative to bcc Mo, fcc Ir and fcc Rh.", "Our list of phases has no other structure of this formula, so none was compared."], "values": {"mixing_energy_meV_per_atom": -2.8, "interaction_parameter_eV_per_shared_site": -0.029, "formation_energy_eV_per_atom": -0.304, "density_g_per_cm3": 14.97, "volume_Å3_per_atom": 14.67, "volume_above_vegards_law_percent": 0.0, "mean_nearest_neighbour_distances_Å": {"Mo–Ir": 2.74, "Mo–Rh": 2.74, "Ir–Ir": 2.77, "Ir–Rh": 2.76, "Rh–Rh": 2.76}}, "structure": {"cell": {"a": 4.425, "b": 2.753, "c": 4.815}, "sites": [["Mo", "2e", 0.25, 0, 0.1709], [{"Ir": 0.733, "Rh": 0.267}, "2f", 0.25, 0.5, 0.6752]], "relaxed_in": "r²SCAN", "starting_structure": "one between the relaxed MoIr and MoRh, both begun in the structure of MoIr, which is a measured one from the Crystallography Open Database"}, "ground_state": {"method": "r²SCAN", "program": "dft", "energy_above_hull_meV_per_atom": 0}, "notes_on_the_results": {"notes": ["The mixing energy takes the end members on the cell's own k-points, and would be −2.9 meV per atom with them on their usual meshes. In our tests on small cells of metals, the k-points left errors of up to 4 meV per atom in the mixing energy.", "The structure is the supercell's average, in MoIr's symmetry, and the atoms lie up to 0.01 Å from its sites. A learned potential took the relaxation's first steps, and DFT finished it."]}, "run_times": {"this_property": ["r²SCAN single point, 29 runs: from 3 s (4 atoms, 540 k-points, light settings) to 12 s (8 atoms, 256 k-points, spin-polarised, light settings) on 4 vCPUs (AMD EPYC), summing to 3.5 min.", "r²SCAN single point, 3 runs: from 12 s (4 atoms, 1,800 k-points) to 2.6 min (60 atoms, 120 k-points) on 16 vCPUs (AMD EPYC), summing to 3.1 min.", "r²SCAN relaxation, 2 runs (4 atoms, 648 k-points): 7 s (5 steps) and 9 s (4 steps) on 4 vCPUs (AMD EPYC).", "r²SCAN relaxation, 3 runs: from 15 s (4 atoms, 3,520 k-points, 5 steps) to 4.8 min (60 atoms, 60 k-points, 5 steps) on 16 vCPUs (AMD EPYC), summing to 5.4 min.", "r²SCAN single point with band energies, 2 runs (4 atoms): 11 s (672 k-points, bands at 576 k-points) and 16 s (720 k-points, bands at 569 k-points) on 4 vCPUs (AMD EPYC).", "r²SCAN single point with density of states (4 atoms, 2,592 k-points): 15 s on 4 vCPUs (AMD EPYC).", "r²SCAN+SOC single point with density of states (4 atoms, 2,592 k-points): 17 s on 16 vCPUs (AMD EPYC).", "The learned potential PET-MAD, first guess at the structure, which DFT may not use (4 atoms): 9 s on 4 vCPUs (AMD EPYC).", "The learned potential PET-MAD, relaxations of the shaken end members, with the choice of their supercell (60 atoms): 22 s on 4 vCPUs (AMD EPYC).", "icet and the learned potential PET-MAD, search for a special quasirandom structure, and its relaxation to start DFT from (60 atoms): 25 s on 4 vCPUs (AMD EPYC).", "Together these used 2.7 vCPU-hours.", "Of these, the runs added for a random alloy's supercell (methods run: r²SCAN, a learned potential) used 2.6 vCPU-hours.", "A calculation may also rest on runs that weren't added for it.", "Its runs, timed or not, include those on its pure end members."]}}